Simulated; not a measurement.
{"formula": "HfNbGaC", "space_group": "P-3m1", "property": "surface energy and work function", "of": {"face": "(1 0 -1 1)", "terminations": ["Hf, with C at 1.16 Å beneath it as cut", "Ga, with Nb at 0.48 Å and C at 1.15 Å beneath it as cut"]}, "method": {"name": "r²SCAN on a slab", "program": "dft", "known_error": "In our r²SCAN tests, work functions were 0.2 eV too low on average and up to 0.7 (37 faces of 16 crystals), and five elements' mean surface energies within 21% of measurement; compounds' are untested."}, "notes": ["The surface stress is rough: in our test on one face of a metal, it went from 0.8 to 1.9 N/m with the mesh and the thickness.", "The cut isn't flat, but goes round some atoms.", "The cut breaks 13.3 Hf–Hf (3.14 to 3.21 Å), 13.3 Nb–Nb (3.01 to 3.21 Å), 8.9 Ga–Ga (3.21 Å), 6.7 Hf–Ga (2.91 Å), 4.4 Hf–C (2.25 Å), 4.4 Nb–C (2.20 Å) and 4.4 Nb–Ga (2.85 Å) bonds per nm², for the two new faces together.", "The slab's two sides differ, so its energy and stress are their means, and any pair of numbers is in the order of the terminations.", "The slab is bare and stoichiometric. A learned potential (PET-OMat) chose its cut and starting positions, from which r²SCAN relaxed it, with its middle held. A reconstruction may have been missed, and no other thickness was tried.", "The values leave out spin–orbit coupling."], "structure": {"cell": {"a": 3.209, "c": 13.731}, "sites": [["Hf", "2d", "1/3", "2/3", 0.0924], ["Nb", "2d", "1/3", "2/3", 0.4136], ["Ga", "2d", "1/3", "2/3", 0.7442], ["C", "1a", 0, 0, 0], ["C", "1b", 0, 0, 0.5]], "relaxed_in": "r²SCAN", "starting_structure": "a calculated one, made by putting other elements into a structure from the Materials Project or the Crystallography Open Database and relaxing it with the learned potential PET-OMat", "slab": {"atoms": 32, "thickness_A": 10.9, "surface_cell": {"a": 3.21, "b": 14.1, "gamma": 83.5}}}, "values": {"mean_surface_energy_J_per_m2": 2.23, "work_function_eV": [3.72, 4.08], "mean_tensile_surface_stress_averaged_over_directions_N_per_m": 1.7, "outer_atoms_move_out_from_slab_middle_A": [{"Hf": -0.14}, {"Ga": -0.25}]}, "ground_state": {"method": "r²SCAN", "program": "dft", "energy_above_hull_meV_per_atom": 35, "magnetic_order": "none"}, "notes_on_the_results": {"notes": ["Another cut of this face gives 2.21 J/m²."]}, "run_times": {"this_property": ["The learned potential PET-OMat, first guess at the structure, which DFT may not use (8 atoms): 8 s on 4 vCPUs (AMD EPYC).", "The learned potential PET-OMat, screening and relaxations of candidate slabs, 3 runs (at most 112 atoms): from 48 s (1 face) to 5.8 min (14 faces) on 16 vCPUs, summing to 8.1 min.", "r²SCAN relaxation in a fixed cell (8 atoms, 144 k-points, cell with vacuum, 5 steps): 20 s on 4 vCPUs (Intel Xeon 6975P-C).", "r²SCAN relaxation in a fixed cell, 3 runs (cell with vacuum): from 40 s (32 atoms, 36 k-points, 7 steps) to 2.1 min (64 atoms, 18 k-points, 7 steps) on 16 vCPUs (AMD EPYC), summing to 3.8 min.", "r²SCAN single point, 4 runs (8 atoms): from 27 s (289 k-points, cell with vacuum) to 4.2 min (1,632 k-points) on 4 vCPUs (Intel Xeon), summing to 7.1 min.", "r²SCAN single point, 4 runs: from 47 s to 4.6 min (both of those: 32 atoms, 68 k-points, cell with vacuum) on 16 vCPUs, summing to 9.7 min.", "Together these used 6.3 vCPU-hours.", "These runs were for 4 cuts of its faces together."]}}